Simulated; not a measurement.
{"formula": "LaNi5In7", "space_group": "Imm2", "property": "relaxed structure and formation energy", "method": {"name": "r²SCAN", "program": "dft", "known_error": "On alloys and other crystals with few anions or none in our tests, it missed measured formation enthalpies by 0.05 eV per atom and volumes by 1.5% on average. Its competing phases and elements may have used any of our builds. Put on one zero, their energies agreed within 0.13 meV per atom in nine of ten, but about one magnetic run in fifty ended in another state."}, "notes": ["A learned potential took the relaxation's first steps, and DFT finished it. No distortion of lower symmetry was looked for, except any that an order of spins or orbitals brings, so the crystal may be unstable against one.", "The hull is built from a list of measured and predicted phases of these elements, in the same method. Most of those were relaxed by a learned potential and then loosely by DFT, which in a few left the potential's cell as it was.", "In our tests the cohesive energies of 22 transition metals missed by 0.4 eV per atom on average, and a compound carries its elements' errors in proportion.", "The states at the Fermi level are averaged over about 0.1 eV.", "A label such as Ni1 counts that element's sites, in the structure's order.", "The formation energy is relative to double hcp La, ferromagnetic fcc Ni and tetragonal In.", "Our list of phases has no other structure of this formula, so none was compared."], "structure": {"cell": {"a": 5.401, "b": 9.339, "c": 9.27}, "sites": [["La", "2a", 0, 0, 0], ["Ni", "2b", 0, 0.5, 0.2731], ["Ni", "8e", 0.2429, 0.2523, 0.7538], ["In", "2a", 0, 0, 0.3483], ["In", "2a", 0, 0, 0.6697], ["In", "2b", 0, 0.5, 0.7351], ["In", "4d", 0, 0.2991, 0.4875], ["In", "4d", 0, 0.3417, 0.0265]], "relaxed_in": "r²SCAN", "before_relaxation": {"source": "a calculated one from the Alexandria database", "space_group": "Imm2", "cell": {"a": 5.458, "b": 9.432, "c": 9.373}, "sites": [["La", "2a", 0, 0, 0], ["Ni", "2b", 0, 0.5, 0.2721], ["Ni", "8e", 0.2426, 0.2524, 0.7529], ["In", "2a", 0, 0, 0.348], ["In", "2a", 0, 0, 0.67], ["In", "2b", 0, 0.5, 0.7337], ["In", "4d", 0, 0.3008, 0.4863], ["In", "4d", 0, 0.341, 0.0251]]}}, "values": {"formation_energy_eV_per_atom": -0.226, "energy_above_hull_meV_per_atom": 109, "cohesive_energy_eV_per_atom": 3.61, "band_gap_eV": 0.0, "states_at_fermi_level_per_eV_per_atom": 0.53, "unenhanced_sommerfeld_coefficient_mJ_per_K2_per_mol_of_atoms": 1.24, "density_g_per_cm3": 8.78, "volume_Å3_per_atom": 17.98, "magnetic_order": "none", "dimensions_of_bonding": 3, "is_polar": true, "nearest_neighbours_Å": {"Ni–In": 2.62, "La–In": 3.06}, "neighbours": {"La": "10 In at 3.06 to 3.47 Å and 10 Ni (2 at 3.42, 4 at 3.53 and 4 at 3.58 Å)", "Ni1": "6 In (2 at 2.72, 2 at 2.73 and 2 at 2.87 Å), 4 Ni at 2.74 Å and 2 La at 3.42 Å [distorted icosahedron]", "Ni2": "7 In at 2.62 to 2.97 Å, 3 Ni (1 at 2.62, 1 at 2.74 and 1 at 2.78 Å) and 2 La at 3.53 and 3.58 Å [icosahedron]", "In1": "4 Ni at 2.84 Å, 9 In (5 at 2.90 to 3.08 and 4 at 3.49 Å) and 1 La at 3.23 Å", "In2": "6 Ni (4 at 2.81 and 2 at 2.87 Å), 7 In (1 at 2.98, 2 at 3.26 and 4 at 3.35 Å) and 1 La at 3.06 Å", "In3": "4 Ni at 2.66 Å, 6 In (2 at 2.90, 2 at 2.96 and 2 at 3.08 Å) and 2 La at 3.47 Å [distorted icosahedron]", "In4": "5 Ni (2 at 2.62, 1 at 2.73 and 2 at 2.83 Å), 5 In at 2.96 to 3.26 Å and 2 La at 3.29 Å", "In5": "5 Ni (2 at 2.67, 1 at 2.72 and 2 at 2.97 Å), 8 In at 2.96 to 3.49 Å and 1 La at 3.20 Å"}, "lowest_mixture_of_other_formulas": [{"formula": "NiIn", "space_group": "P6/mmm", "share_of_atoms": 0.564, "formation_energy_eV_per_atom": -0.222, "structure_is_from": "the Materials Project"}, {"formula": "LaNiIn4", "space_group": "Cmcm", "share_of_atoms": 0.308, "formation_energy_eV_per_atom": -0.494, "structure_is_from": "the Materials Project"}, {"formula": "LaNi2In2", "space_group": "C2/m", "share_of_atoms": 0.128, "formation_energy_eV_per_atom": -0.449, "structure_is_from": "Alexandria"}], "energy_above_that_mixture_meV_per_atom": 109}, "notes_on_the_results": {"notes": ["No lower state came from starting with parallel or opposed spins. The relaxation ended with a net 0.07 μB in its cell of 13 atoms, which counts as only a trace, so the final run had no spin."]}, "run_times": {"relaxation_and_ground_state": ["The learned potential PET-OMat, first guess at the structure, which DFT may not use (13 atoms): 7 s on 4 vCPUs (Intel Xeon).", "r²SCAN single point, 7 runs (13 atoms): from 30 s (160 k-points, light settings) to 99 s (160 k-points, spin-polarised, light settings) on 4 vCPUs (Intel Xeon), summing to 8.4 min.", "r²SCAN single point, 5 runs: from 8 s (13 atoms, 384 k-points) to 56 s (26 atoms, 96 k-points, spin-polarised, light settings) on 16 vCPUs, summing to 2.5 min.", "r²SCAN relaxation, 2 runs (13 atoms, 160 k-points, spin-polarised, 5 steps): 42 to 64 s each on 16 vCPUs (Intel Xeon).", "r²SCAN single point with band energies (13 atoms, 180 k-points, bands at 145 k-points): 22 s on 16 vCPUs (Intel Xeon).", "Together these used 1.8 vCPU-hours."]}}